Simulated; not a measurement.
{"formula": "HfTiNbAu", "space_group": "P4mm", "property": "optical response and colour of a metal", "method": {"name": "r²SCAN", "program": "dft", "known_error": "In our tests on 21 metals, its reflectance near 633 nm missed the measured one by 4 percentage points in the median, but by 19 to 28 in copper, TiN and AuAl₂, and in an earlier test by 38 in VN."}, "notes": ["The spectrum is that of independent particles, without local fields or spin–orbit coupling. The free electrons' damping isn't calculated, but taken as 0.1 eV. The transitions between bands are smeared by 0.1 eV, and their lifetimes, which would smooth peaks and dips, are left out.", "A reflectance is a flat surface's at normal incidence, and the colour is that of its mirror reflection in daylight. They and ε are means over polarisations. The film is free-standing and has that mean ε, and the sunlight is AM1.5G. The sphere is far smaller than the wavelength, and a value for a range is a mean over photon energy. The dip is the lowest clear local minimum from 390 to 750 nm, and its place is only rough.", "r²SCAN puts the filled d bands of Au too high, so any transitions from them begin too low, in a true metal by some tenths of an eV.", "The lowest plasmon is taken as the first energy at which ε₁ rises through zero with an ε₂ under 2, or under 5 if that zero is sharp. The strongest peak of energy loss can lie far higher. Over 8 eV ε₁ often grazes zero, so the plasmon can be many eV wide, and another zero could have counted. Its energy hasn't been tested against measurement."], "values": {"unscreened_plasma_energy_of_free_electrons_eV": 5.09, "least_unscreened_plasma_energy_over_polarisations_eV": 4.21, "polarisation_of_plasmon_and_onset": "across c", "lowest_plasmon_eV": 13.34, "interband_onset_eV": null, "reflectance_percent": {"450 nm": 49, "550 nm": 54, "633 nm": 59, "650 nm": 59}, "permittivity_at_633_nm": {"ε1": -4.6, "ε2": 20}, "dip_in_reflectance": {"wavelength_nm": 400, "reflectance_percent": 47}, "interband_ε2": {"0.5 eV": 68, "0.75 eV": 51, "1 eV": 43, "1.25 eV": 25, "1.5 eV": 22, "2 eV": 19, "3 eV": 14, "5 eV": 8.4}, "plasmonic_quality_−ε1/ε2_at_633_nm": 0.22, "colour_CIELAB": {"L*": 79, "a*": 2, "b*": 5, "C*": 5}, "sunlight_absorbed_by_an_opaque_piece_percent": 38, "daylight_through_a_10_nm_film_percent": 25, "width_of_hyperbolic_range_eV": 0.0, "absorption_of_a_small_sphere_in_water_um2_per_um3": {"400 to 700 nm": 15, "700 to 1350 nm": 5.0}, "mean_interband_ε2_from_800_to_2500_nm": 39}, "structure": {"cell": {"a": 3.346, "c": 6.525}, "sites": [["Hf", "1a", 0, 0, 0], ["Ti", "1a", 0, 0, 0.4866], ["Nb", "1b", 0.5, 0.5, 0.2605], ["Au", "1b", 0.5, 0.5, 0.7381]], "relaxed_in": "r²SCAN", "starting_structure": "a calculated one from the Alexandria database"}, "ground_state": {"method": "r²SCAN", "program": "dft", "energy_above_hull_meV_per_atom": 66, "magnetic_order": "none"}, "notes_on_the_results": {"notes": ["The free electrons' plasma energy is 5.09 eV (5.5 across c and 4.2 along c). The plasmon is given for light polarised across c, where the crystal conducts best. That polarisation's ε₁ first rises through zero at 3.00 eV, but with an ε₂ of 13 that is too damped to count as a plasmon. The lowest zero that is sharp, or has little loss, is the plasmon at 13.34 eV.", "Up to 8 eV, the mean ε₂ of the transitions between bands has a local peak of 9.7 at 6.0 eV. For light polarised across c, the ε₂ of the transitions between bands is already over 1 at 0.3 eV, the lowest energy that is looked at, so no onset is given. A clear window, in which it stays under 1 just above the plasmon, is looked for only where the plasmon lies under 5 eV.", "At 633 nm, depending on the polarisation, it reflects 60% across c and 55% along c, a contrast of 6 points by the unrounded values.", "The absorption of a small sphere of it in water has no strong, clear peak between 0.5 and 5 eV, but rises to 60 μm² per μm³ by 5 eV. The sphere's plasmon needs ε₁ near −3.5 and a small ε₂.", "From 2.15 eV to 3.00 eV, ε₁ is negative for one polarisation and positive for another, and that is the widest of several such stretches. But to count as hyperbolic it has to be larger in size than ε₂ in both, and no such range is 0.05 eV wide. Within that stretch it comes nearest at 2.52 eV, where ε is −2.7 + 15i across c and 2.8 + 16i along c."]}, "run_times": {"this_property": ["r²SCAN single point with independent-particle optics (4 atoms, 810 k-points, 405-point k-mesh for the optics, 75 bands, k·p interpolation between the k-points): 38 s on 4 vCPUs (AMD EPYC)."]}}